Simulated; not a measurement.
{"formula": "RuPdAl2", "space_group": "P4/mmm", "property": "surface energy and work function", "of": {"face": "(1 0 0)", "termination": "half a plane of Al, with RuPd at 1.52 Å beneath it as cut"}, "method": {"name": "r²SCAN on a slab", "program": "dft", "known_error": "In our r²SCAN tests, work functions were 0.2 eV too low on average and up to 0.7 (37 faces of 16 crystals), and five elements' mean surface energies within 21% of measurement; compounds' are untested."}, "notes": ["The surface stress is rough: in our test on one face of a metal, it went from 0.8 to 1.9 N/m with the mesh and the thickness.", "The cut leaves half of one plane on each side, and a face that ends in a whole plane can have very different values.", "The slab is bare and stoichiometric. A learned potential (PET-OMat) chose its cut and starting positions, from which r²SCAN relaxed it. A reconstruction may have been missed, and no other thickness was tried."], "values": {"surface_energy_J_per_m2": 2.54, "work_function_eV": 4.21, "tensile_surface_stress_averaged_over_directions_N_per_m": 1.4, "outer_atoms_move_out_from_slab_middle_A": {"Al": -0.28}}, "structure": {"cell": {"a": 3.036, "c": 5.927}, "sites": [["Ru", "1a", 0, 0, 0], ["Pd", "1b", 0, 0, 0.5], ["Al", "2h", 0.5, 0.5, 0.2329]], "relaxed_in": "r²SCAN", "starting_structure": "a calculated one from the Alexandria database", "slab": {"atoms": 20, "thickness_A": 15.2, "surface_cell": {"a": 3.04, "b": 5.93, "gamma": 90.0}}}, "ground_state": {"method": "r²SCAN", "program": "dft", "energy_above_hull_meV_per_atom": 0, "magnetic_order": "none"}, "notes_on_the_results": {"notes": ["The cut breaks 22.2 Pd–Al (2.67 Å), 22.2 Ru–Al (2.55 Å), 16.7 Al–Al (2.76 to 3.04 Å), 5.6 Pd–Pd (3.04 Å) and 5.6 Ru–Ru (3.04 Å) bonds per nm², for the two new faces together.", "Another cut of this face gives 2.76 J/m², as the mean of its two sides.", "Another cut of this face gives 2.62 J/m²."]}, "run_times": {"this_property": ["The learned potential PET-OMat, first guess at the structure, which DFT may not use (4 atoms): 10 s on 4 vCPUs (AMD EPYC).", "The learned potential PET-OMat, screening and relaxations of candidate slabs, 3 runs (at most 112 atoms): from 21 s (1 face) to 1.7 min (14 faces) on 16 vCPUs, summing to 2.5 min.", "r²SCAN relaxation in a fixed cell, 6 runs (cell with vacuum): from 13 s (12 atoms, 144 k-points, 4 steps) to 33 s (40 atoms, 42 k-points, 5 steps) on 16 vCPUs, summing to 2.3 min.", "r²SCAN single point, 4 runs: from 9 s (4 atoms, 3,564 k-points) to 24 s (12 atoms, 324 k-points, cell with vacuum) on 4 vCPUs (AMD EPYC), summing to 71 s.", "r²SCAN single point, 7 runs: from 9 s (8 atoms, 1,980 k-points) to 39 s (24 atoms, 162 k-points, cell with vacuum) on 16 vCPUs, summing to 2.7 min.", "Together these used 2.1 vCPU-hours.", "These runs were for 6 cuts of its faces together."]}}